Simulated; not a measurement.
{"subject": "Diffusion of V along the coincidence interface of Mo(110) with Ti-terminated TiN(111)", "series": ["Solutes and the host's own atoms diffusing along the coincidence interface of Mo(110) with Ti-terminated TiN(111), in which the moving element changes", "Diffusion of V along interfaces of Mo (bcc), in which the liner or cap changes"], "method": "Plane-wave PAW r²SCAN, at a cutoff of 510 eV, with no spin–orbit coupling, zero-point energy, tunnelling or entropy. The periodic cell has 175 sites and one defect, 7.7 Å from its images. Its size is fixed, as are the atoms at its second interface, 13.5 Å away through the Mo and 9.6 Å on the other side. The perfect crystal's cell has 128 sites, and meshes that are about as dense. A learned potential proposed the defect's forms and the hops between them, some of several atoms at once, from 4.5 Å into the Mo, where heights are negative, to 1.0 Å beyond the interface. The guest wasn't tried on the sites of the TiN or inside that, where it may lie lower. An optimiser of ours then relaxed on r²SCAN's forces the forms that might be lowest, and the forms and saddles of the lowest routes, aiming at 0.03 eV/Å, on 4 k-points and with a Gaussian smearing of 0.25 eV. It passed by those of the host's hops that the potential, corrected by the case's DFT results, put about 0.3 eV or more under their route's top. Hops in which atoms pass from site to site in a ring round the cell were left out. Each relaxed hop was traced from end to end, in steps that move no atom by more than about 1 Å, so a short one may have no points but its ends and its top. No frequencies were calculated. Each energy is a single point on 24 k-points, with a search for lower electronic states, extrapolated from a smearing of 0.15 eV. There the program solves a few k-points and interpolates to the rest, and the search's trials take a coarser mesh. The other methods are such single points on r²SCAN's deciding structures, on 24 k-points, scaled to their own volume of Mo: PBEsol (480 eV, lengths × 0.9932) and RPBE (480 eV, lengths × 1.008). Lengths, charges and moments are r²SCAN's. A route is a chain of hops that carries V on without end, at least partly along the named direction, and its migration barrier is its highest point over that defect's lowest form. A guest and its vacancy or extra atom travel together, within about half the cell's width, so routes on which they part are left out. Each activation energy counts from the lowest state in its own cell, so where the interface binds the mover it can have a higher one than the crystal and still carry more. An activation energy adds the cost of forming that defect from the lowest state of V in the same cell, with the host's atoms taken from or given to the perfect crystal.", "known_errors": "In random cases without a gap, a second search, twice as hard and on another potential, changed the easiest direction's value by 0.03 eV on average (2% of the mean value), and by over 0.1 eV in 4 of 32, and the other direction's by 0.02 eV on average (1% of the mean value), and by over 0.1 eV in 3 of 32. In tests, mostly of metals' grain boundaries, a new search in a cell of about twice the area changed the easiest direction's value by 0.15 eV on average (8% of the mean value), and by over 0.1 eV in 7 of 12, and the other direction's by 0.13 eV on average (6% of the mean value), and by over 0.1 eV in 3 of 11. One ordered boundary or interface at 0 K isn't a real one, which is more disordered and has many routes.", "lab_check": "This sort missed its lab check, of activation energies along wires' interfaces. Differences between liners or caps were off by 0.39 eV, or 128% of their measured size. Real liners and caps are often amorphous, and ours are crystals.", "clean_interface": {"method": "r²SCAN", "surface_cells_of_wire_and_partner": [14, 13], "angle_between_their_shortest_lattice_vectors_deg": 0.8, "wire_strain_percent": 0, "partner_principal_strains_percent": [0.2, -2.7], "wire_thickness_A": 13.5, "partner_thickness_A": 9.7, "wire_atoms_in_a_full_layer": 14, "wire_atoms_added_at_the_interface": 0, "wires_outer_layers": [{"atoms": 14, "spacing_from_the_partners_first_layer_A": 2.35}], "pairs_across_the_interface": {"Mo-N": {"shortest_A": 3.59}, "Mo-Ti": {"shortest_A": 2.71, "within_3.77_A": {"pairs_per_nm2": 51.9, "mean_A": 3.07}}}, "work_of_separation_J_m2": 5.09, "work_of_parting_one_layer_within_the_wire_J_m2": 6.05, "found_by": "learned potentials' searches over translations and the number of the wire's atoms, with the lowest forms relaxed in r²SCAN. The orientation and termination were chosen, and the interface was kept sharp."}, "in_the_perfect_crystal": [{"defect": "V on a site", "searched": {"PET-MAD": {"starts": 5, "forms": 1}, "r²SCAN": {"forms": 1}}, "forms": [{"form": "A", "V": {"neighbours_A": {"Mo": [2.71, 2.71, 2.71, 2.71, 2.71, 2.71, 2.71, 2.71, 3.14, 3.14, 3.14, 3.14, 3.14, 3.14]}, "next_atom_beyond_those_A": 4.45, "Voronoi_volume_A3": 15.4, "from_the_nearest_Mo_site_A": 0.0, "Bader_charge_e": 0.75, "moment_muB": 0.0}, "over_the_lowest_form_eV": {"r²SCAN": 0.0}}], "lowest_form_over_the_lowest_state_of_V_here_eV": {"r²SCAN": 0.0, "PBEsol": 0.0, "RPBE": 0.0}}, {"defect": "V in place of Mo, with one Mo vacancy", "searched": {"PET-MAD": {"starts": 25, "forms": 7, "paths": 17}, "r²SCAN": {"forms": 7, "paths": 2, "further_tops_looked_at": 2}}, "forms": [{"form": "A", "V": {"neighbours_A": {"Mo": [2.71, 2.71, 2.71, 2.71, 2.71, 2.71, 2.71, 2.71, 3.14, 3.14, 3.14, 3.14, 3.14, 3.14]}, "next_atom_beyond_those_A": 4.45, "Voronoi_volume_A3": 15.4, "from_the_nearest_Mo_site_A": 0.0, "Bader_charge_e": 0.74, "moment_muB": 0.0}, "emptiest_Mo_site_before_it_was_emptied": {"neighbours_A": {"Mo": [2.73, 2.73, 2.73, 2.73, 2.73, 2.73, 2.73, 2.73, 3.15, 3.15, 3.15, 3.15, 3.15, 3.15]}, "next_atom_beyond_those_A": 4.46, "Voronoi_volume_A3": 15.6}, "nearest_atom_to_that_site_now_A": 2.71, "V_to_that_A": 7.04, "over_the_lowest_form_eV": {"r²SCAN": 0.0}}, {"form": "B", "V": {"neighbours_A": {"Mo": [2.71, 2.71, 2.71, 2.71, 2.71, 2.71, 2.71, 2.73, 3.13, 3.13, 3.13, 3.13, 3.13, 3.15]}, "next_atom_beyond_those_A": 4.45, "Voronoi_volume_A3": 15.4, "from_the_nearest_Mo_site_A": 0.0, "Bader_charge_e": 0.75, "moment_muB": 0.0}, "emptiest_Mo_site_before_it_was_emptied": {"neighbours_A": {"Mo": [2.73, 2.73, 2.73, 2.73, 2.73, 2.73, 2.73, 2.73, 3.15, 3.15, 3.15, 3.15, 3.15, 3.15]}, "next_atom_beyond_those_A": 4.46, "Voronoi_volume_A3": 15.6}, "nearest_atom_to_that_site_now_A": 2.71, "V_to_that_A": 5.23, "over_the_lowest_form_eV": {"r²SCAN": 0.01}}, {"form": "C", "V": {"neighbours_A": {"Mo": [2.71, 2.71, 2.71, 2.71, 2.71, 2.71, 2.71, 2.71, 3.13, 3.13, 3.13, 3.13, 3.14, 3.14]}, "next_atom_beyond_those_A": 4.45, "Voronoi_volume_A3": 15.4, "from_the_nearest_Mo_site_A": 0.0, "Bader_charge_e": 0.75, "moment_muB": 0.0}, "emptiest_Mo_site_before_it_was_emptied": {"neighbours_A": {"Mo": [2.73, 2.73, 2.73, 2.73, 2.73, 2.73, 2.73, 2.73, 3.15, 3.15, 3.15, 3.15, 3.15, 3.15]}, "next_atom_beyond_those_A": 4.46, "Voronoi_volume_A3": 15.6}, "nearest_atom_to_that_site_now_A": 2.71, "V_to_that_A": 4.45, "over_the_lowest_form_eV": {"r²SCAN": 0.04}}, {"form": "D", "V": {"neighbours_A": {"Mo": [2.7, 2.7, 2.7, 2.7, 2.7, 2.7, 2.72, 3.12, 3.12, 3.12, 3.14, 3.14, 3.14]}, "next_atom_beyond_those_A": 4.44, "Voronoi_volume_A3": 16.8, "from_the_nearest_Mo_site_A": 0.0, "Bader_charge_e": 0.75, "moment_muB": 0.0}, "emptiest_Mo_site_before_it_was_emptied": {"neighbours_A": {"Mo": [2.73, 2.73, 2.73, 2.73, 2.73, 2.73, 2.73, 2.73, 3.15, 3.15, 3.15, 3.15, 3.15, 3.15]}, "next_atom_beyond_those_A": 4.46, "Voronoi_volume_A3": 15.6}, "nearest_atom_to_that_site_now_A": 2.69, "V_to_that_A": 2.73, "over_the_lowest_form_eV": {"r²SCAN": 0.18}}], "lowest_form_over_the_lowest_state_of_V_here_eV": {"r²SCAN": 3.07, "PBEsol": 2.99, "RPBE": 2.77}, "main_hops": [{"hop": 1, "between_forms": ["D", "one that isn't listed"], "atoms_that_move_A": [["Mo", 2.67]], "Mo_at_the_top": {"neighbours_A": {"Mo": [2.62, 2.63, 2.68, 2.72, 2.73], "V": [2.68]}, "next_atom_beyond_those_A": 3.17, "Voronoi_volume_A3": 19.2, "Bader_charge_e": 0.06, "moment_muB": 0.0}, "top_over_the_lowest_form_eV": {"r²SCAN": 1.44}}, {"hop": 2, "between_forms": ["D", "D"], "atoms_that_move_A": [["V", 2.73]], "V_at_the_top": {"neighbours_A": {"Mo": [2.64, 2.64, 2.64, 2.65, 2.65, 2.65]}, "next_atom_beyond_those_A": 3.37, "Voronoi_volume_A3": 19.1, "Bader_charge_e": 0.76, "moment_muB": 0.6}, "top_over_its_two_ends_eV": {"r²SCAN": [1.33, 1.33]}, "top_over_the_lowest_form_eV": {"r²SCAN": 1.51}}], "lowest_route_in_any_direction": {"hops_in_a_repeat": 5, "repeat_A": 2.74, "highest_hop": 2, "migration_barrier_eV": {"r²SCAN": 1.51, "PBEsol": 1.41, "RPBE": 1.32}}}, {"defect": "V as an interstitial, or on a site beside an interstitial Mo atom", "not_calculated": "The learned potential put this defect's forms, and any routes that it found, over 1 eV above another's."}], "at_the_interface": [{"defect": "V on a site", "searched": {"PET-MAD": {"starts": 44, "forms": 28}, "r²SCAN": {"forms": 15}}, "forms": [{"form": "A", "V": {"height_A": -3.39, "neighbours_A": {"Mo": [2.64, 2.7, 2.71, 2.71, 2.72, 2.72, 2.72, 2.75, 3.1, 3.12, 3.13, 3.13, 3.13, 3.14]}, "next_atom_beyond_those_A": 4.38, "Voronoi_volume_A3": 15.3, "from_the_nearest_Mo_site_A": 0.01, "Bader_charge_e": 0.75, "moment_muB": 0.0}, "over_the_lowest_form_eV": {"r²SCAN": 0.0}}], "lowest_form_over_the_lowest_state_of_V_here_eV": {"r²SCAN": 0.0, "PBEsol": 0.0, "RPBE": 0.0}}, {"defect": "V in place of Mo, with one Mo vacancy", "searched": {"PET-MAD": {"starts": 312, "forms": 304, "paths": 761}, "r²SCAN": {"forms": 36, "paths": 18, "further_tops_looked_at": 13}}, "forms": [{"form": "A", "V": {"height_A": -3.4, "neighbours_A": {"Mo": [2.66, 2.68, 2.69, 2.71, 2.72, 2.73, 2.73, 2.75, 3.11, 3.12, 3.13, 3.14, 3.14, 3.16]}, "next_atom_beyond_those_A": 4.4, "Voronoi_volume_A3": 15.3, "from_the_nearest_Mo_site_A": 0.02, "Bader_charge_e": 0.73, "moment_muB": 0.0}, "emptiest_Mo_site_before_it_was_emptied": {"height_A": -1.21, "neighbours_A": {"Mo": [2.68, 2.68, 2.69, 2.71, 2.74, 2.75, 3.12, 3.14, 3.19, 3.22], "Ti": [2.73, 3.05, 3.12]}, "next_atom_beyond_those_A": 3.61, "Voronoi_volume_A3": 16.2}, "nearest_atom_to_that_site_now_A": 2.59, "V_to_that_A": 4.48, "over_the_lowest_form_eV": {"r²SCAN": 0.0}}, {"form": "B", "V": {"height_A": -3.42, "neighbours_A": {"Mo": [2.66, 2.7, 2.7, 2.71, 2.72, 2.72, 2.73, 2.74, 3.11, 3.11, 3.12, 3.13, 3.14, 3.16]}, "next_atom_beyond_those_A": 4.4, "Voronoi_volume_A3": 15.3, "from_the_nearest_Mo_site_A": 0.04, "Bader_charge_e": 0.73, "moment_muB": -0.0}, "emptiest_Mo_site_before_it_was_emptied": {"height_A": -1.19, "neighbours_A": {"Mo": [2.68, 2.7, 2.72, 2.73, 2.74, 2.76, 3.12, 3.15, 3.2, 3.22], "Ti": [2.74, 2.94, 3.27]}, "next_atom_beyond_those_A": 3.61, "Voronoi_volume_A3": 16.4}, "nearest_atom_to_that_site_now_A": 2.5, "V_to_that_A": 5.23, "over_the_lowest_form_eV": {"r²SCAN": 0.05}}, {"form": "C", "V": {"height_A": -3.41, "neighbours_A": {"Mo": [2.67, 2.69, 2.7, 2.71, 2.71, 2.71, 2.72, 2.78, 3.09, 3.09, 3.1, 3.12, 3.15, 3.17]}, "next_atom_beyond_those_A": 4.41, "Voronoi_volume_A3": 15.3, "from_the_nearest_Mo_site_A": 0.06, "Bader_charge_e": 0.74, "moment_muB": -0.0}, "emptiest_Mo_site_before_it_was_emptied": {"height_A": -1.19, "neighbours_A": {"Mo": [2.68, 2.7, 2.72, 2.73, 2.74, 2.76, 3.12, 3.15, 3.2, 3.22], "Ti": [2.74, 2.94, 3.27]}, "next_atom_beyond_those_A": 3.61, "Voronoi_volume_A3": 16.4}, "nearest_atom_to_that_site_now_A": 2.51, "V_to_that_A": 4.4, "over_the_lowest_form_eV": {"r²SCAN": 0.05}}, {"form": "D", "V": {"height_A": -3.4, "neighbours_A": {"Mo": [2.65, 2.67, 2.7, 2.71, 2.72, 2.73, 2.74, 3.1, 3.12, 3.13, 3.14, 3.14, 3.14]}, "next_atom_beyond_those_A": 4.38, "Voronoi_volume_A3": 16.9, "from_the_nearest_Mo_site_A": 0.03, "Bader_charge_e": 0.74, "moment_muB": 0.0}, "emptiest_Mo_site_before_it_was_emptied": {"height_A": -3.43, "neighbours_A": {"Mo": [2.71, 2.71, 2.72, 2.72, 2.72, 2.73, 2.74, 2.77, 3.13, 3.13, 3.13, 3.14, 3.16, 3.16]}, "next_atom_beyond_those_A": 4.44, "Voronoi_volume_A3": 15.6}, "nearest_atom_to_that_site_now_A": 2.67, "V_to_that_A": 2.7, "over_the_lowest_form_eV": {"r²SCAN": 0.4}}, {"form": "E", "V": {"height_A": -3.43, "neighbours_A": {"Mo": [2.67, 2.68, 2.7, 2.71, 2.72, 2.73, 2.73, 3.08, 3.11, 3.11, 3.13, 3.14, 3.15]}, "next_atom_beyond_those_A": 4.39, "Voronoi_volume_A3": 16.8, "from_the_nearest_Mo_site_A": 0.04, "Bader_charge_e": 0.74, "moment_muB": 0.0}, "emptiest_Mo_site_before_it_was_emptied": {"height_A": -3.4, "neighbours_A": {"Mo": [2.71, 2.71, 2.72, 2.72, 2.73, 2.73, 2.74, 2.76, 3.14, 3.14, 3.15, 3.15, 3.16, 3.16]}, "next_atom_beyond_those_A": 4.41, "Voronoi_volume_A3": 15.6}, "nearest_atom_to_that_site_now_A": 2.67, "V_to_that_A": 2.71, "over_the_lowest_form_eV": {"r²SCAN": 0.42}}], "lowest_form_over_the_lowest_state_of_V_here_eV": {"r²SCAN": 2.91, "PBEsol": 2.88, "RPBE": 2.64}, "main_hops": [{"hop": 1, "between_forms": ["one that isn't listed", "one that isn't listed"], "atoms_that_move_A": [["V", 2.71]], "V_at_the_top": {"height_A": -3.36, "neighbours_A": {"Mo": [2.58, 2.63, 2.66, 2.66, 2.67, 2.69]}, "next_atom_beyond_those_A": 3.23, "Voronoi_volume_A3": 19.0, "Bader_charge_e": 0.74, "moment_muB": 0.66}, "top_over_the_lowest_form_eV": {"r²SCAN": 1.64}}, {"hop": 2, "between_forms": ["one that isn't listed", "one that isn't listed"], "atoms_that_move_A": [["Mo", 2.63]], "Mo_at_the_top": {"height_A": -3.37, "neighbours_A": {"Mo": [2.59, 2.63, 2.67, 2.7, 2.75], "V": [2.7]}, "next_atom_beyond_those_A": 3.13, "Voronoi_volume_A3": 19.0, "Bader_charge_e": 0.06, "moment_muB": 0.0}, "top_over_the_lowest_form_eV": {"r²SCAN": 1.65}}, {"hop": 3, "between_forms": ["one that isn't listed", "one that isn't listed"], "atoms_that_move_A": [["Mo", 2.63]], "Mo_at_the_top": {"height_A": -3.37, "neighbours_A": {"Mo": [2.6, 2.63, 2.69, 2.7, 2.75], "V": [2.7]}, "next_atom_beyond_those_A": 3.11, "Voronoi_volume_A3": 19.0, "Bader_charge_e": 0.05, "moment_muB": 0.0}, "top_over_the_lowest_form_eV": {"r²SCAN": 1.67}}, {"hop": 4, "between_forms": ["E", "D"], "atoms_that_move_A": [["V", 2.69]], "V_at_the_top": {"height_A": -3.37, "neighbours_A": {"Mo": [2.61, 2.64, 2.65, 2.65, 2.67, 2.68]}, "next_atom_beyond_those_A": 3.3, "Voronoi_volume_A3": 19.0, "Bader_charge_e": 0.76, "moment_muB": 1.03}, "top_over_its_two_ends_eV": {"r²SCAN": [1.26, 1.28]}, "top_over_the_lowest_form_eV": {"r²SCAN": 1.68}}], "lowest_route_along_[-111]": {"hops_in_a_repeat": 18, "repeat_A": {"[-111]": 7.28, "[1-12]": 2.57}, "highest_hop": 4, "migration_barrier_eV": {"r²SCAN": 1.68, "PBEsol": 1.59, "RPBE": 1.51}}, "lowest_route_along_[1-12]": {"hops_in_a_repeat": 18, "repeat_A": {"[-111]": 7.28, "[1-12]": 2.57}, "highest_hop": 4, "migration_barrier_eV": {"r²SCAN": 1.68, "PBEsol": 1.59, "RPBE": 1.51}}}, {"defect": "V as an interstitial, or on a site beside an interstitial Mo atom", "searched": {"PET-MAD": {"starts": 338, "forms": 135, "paths": 503}, "r²SCAN": {"forms": 30, "paths": 18, "further_tops_looked_at": 5}}, "forms": [{"form": "A", "V": {"height_A": -0.67, "neighbours_A": {"Mo": [2.19, 2.22, 2.37, 2.42, 2.72], "Ti": [2.48, 2.49]}, "next_atom_beyond_those_A": 3.11, "Voronoi_volume_A3": 12.2, "from_the_nearest_Mo_site_A": 1.67, "Bader_charge_e": -0.3, "moment_muB": 0.0}, "over_the_lowest_form_eV": {"r²SCAN": 0.0}}, {"form": "B", "V": {"height_A": -0.67, "neighbours_A": {"Mo": [2.2, 2.23, 2.35, 2.44, 2.72], "Ti": [2.47, 2.52]}, "next_atom_beyond_those_A": 3.09, "Voronoi_volume_A3": 12.3, "from_the_nearest_Mo_site_A": 1.54, "Bader_charge_e": -0.28, "moment_muB": 0.0}, "over_the_lowest_form_eV": {"r²SCAN": 0.04}}, {"form": "C", "V": {"height_A": -0.97, "neighbours_A": {"Mo": [2.08, 2.23, 2.42, 2.66], "Ti": [2.63]}, "next_atom_beyond_those_A": 2.82, "Voronoi_volume_A3": 13.5, "from_the_nearest_Mo_site_A": 1.23, "Bader_charge_e": -0.03, "moment_muB": 0.0}, "host_atoms_well_off_their_sites": 1, "over_the_lowest_form_eV": {"r²SCAN": 0.06}}, {"form": "D", "V": {"height_A": -1.02, "neighbours_A": {"Mo": [2.12, 2.19]}, "next_atom_beyond_those_A": 2.42, "Voronoi_volume_A3": 13.5, "from_the_nearest_Mo_site_A": 1.26, "Bader_charge_e": 0.03, "moment_muB": 0.0}, "host_atoms_well_off_their_sites": 1, "over_the_lowest_form_eV": {"r²SCAN": 0.37}}, {"form": "E", "V": {"height_A": -1.13, "neighbours_A": {"Mo": [2.33, 2.45, 2.47, 2.56, 2.81, 2.83, 2.9], "Ti": [2.77, 2.9]}, "next_atom_beyond_those_A": 3.13, "Voronoi_volume_A3": 14.5, "from_the_nearest_Mo_site_A": 0.55, "Bader_charge_e": 0.31, "moment_muB": -0.0}, "Mo_atom_farthest_off_a_site": {"height_A": -1.17, "neighbours_A": {"Mo": [2.27, 2.34, 2.52, 2.62, 2.85, 2.88], "Ti": [2.81]}, "next_atom_beyond_those_A": 2.93, "Voronoi_volume_A3": 14.8, "from_the_nearest_Mo_site_A": 1.37}, "V_to_that_A": 4.08, "host_atoms_well_off_their_sites": 3, "over_the_lowest_form_eV": {"r²SCAN": 0.6}}, {"form": "F", "V": {"height_A": -1.2, "neighbours_A": {"Mo": [2.35, 2.41, 2.6, 2.66, 2.8, 2.95], "Ti": [2.9, 2.91, 2.96]}, "next_atom_beyond_those_A": 2.99, "Voronoi_volume_A3": 15.0, "from_the_nearest_Mo_site_A": 0.37, "Bader_charge_e": 0.36, "moment_muB": -0.0}, "Mo_atom_farthest_off_a_site": {"height_A": -0.8, "neighbours_A": {"Mo": [2.34, 2.36, 2.41, 2.51, 2.67], "Ti": [2.51, 2.68]}, "next_atom_beyond_those_A": 3.12, "Voronoi_volume_A3": 13.8, "from_the_nearest_Mo_site_A": 1.41}, "V_to_that_A": 4.1, "host_atoms_well_off_their_sites": 2, "over_the_lowest_form_eV": {"r²SCAN": 0.92}}, {"form": "G", "V": {"height_A": -1.28, "neighbours_A": {"Mo": [2.23, 2.37, 2.52, 2.57, 2.81]}, "next_atom_beyond_those_A": 2.93, "Voronoi_volume_A3": 14.7, "from_the_nearest_Mo_site_A": 0.3, "Bader_charge_e": 0.49, "moment_muB": 0.0}, "Mo_atom_farthest_off_a_site": {"height_A": -0.75, "neighbours_A": {"V": [2.23], "Mo": [2.35, 2.37, 2.5, 2.7], "Ti": [2.48, 2.65]}, "next_atom_beyond_those_A": 3.18, "Voronoi_volume_A3": 13.2, "from_the_nearest_Mo_site_A": 1.4}, "V_to_that_A": 2.23, "host_atoms_well_off_their_sites": 2, "over_the_lowest_form_eV": {"r²SCAN": 1.04}}], "lowest_form_over_the_lowest_state_of_V_here_eV": {"r²SCAN": 4.12, "PBEsol": 4.06, "RPBE": 3.97}, "main_hops": [{"hop": 1, "between_forms": ["one that isn't listed", "one that isn't listed"], "atoms_that_move_A": [["Mo", 1.85], ["Mo", 1.44], ["Mo", 1.36], ["Mo", 1.31]], "Mo_at_the_top": {"height_A": -0.85, "neighbours_A": {"Mo": [2.31, 2.36, 2.38, 2.63, 2.65], "Ti": [2.54, 2.71]}, "next_atom_beyond_those_A": 3.11, "Voronoi_volume_A3": 14.0, "Bader_charge_e": -0.83, "moment_muB": -0.0}, "top_over_the_lowest_form_eV": {"r²SCAN": 1.15}}, {"hop": 2, "between_forms": ["D", "G"], "atoms_that_move_A": [["Mo", 1.5], ["V", 1.42], ["Mo", 1.14], ["Mo", 0.84]], "V_at_the_top": {"height_A": -1.27, "neighbours_A": {"Mo": [2.16, 2.3, 2.51, 2.67, 2.69]}, "next_atom_beyond_those_A": 2.87, "Voronoi_volume_A3": 14.4, "Bader_charge_e": 0.35, "moment_muB": 0.0}, "top_over_its_two_ends_eV": {"r²SCAN": [0.79, 0.12]}, "top_over_the_lowest_form_eV": {"r²SCAN": 1.16}}, {"hop": 3, "between_forms": ["one that isn't listed", "one that isn't listed"], "atoms_that_move_A": [["Mo", 1.87], ["Mo", 1.48], ["Mo", 1.36], ["Mo", 1.32]], "Mo_at_the_top": {"height_A": -0.82, "neighbours_A": {"Mo": [2.29, 2.35, 2.4, 2.61, 2.66], "Ti": [2.54, 2.68]}, "next_atom_beyond_those_A": 3.05, "Voronoi_volume_A3": 13.8, "Bader_charge_e": -0.84, "moment_muB": -0.0}, "top_over_the_lowest_form_eV": {"r²SCAN": 1.17}}, {"hop": 4, "between_forms": ["F", "E"], "atoms_that_move_A": [["Mo", 1.89], ["Mo", 1.28], ["Mo", 1.03], ["Mo", 0.99]], "Mo_at_the_top": {"height_A": -0.92, "neighbours_A": {"Mo": [2.25, 2.38, 2.38, 2.64, 2.76], "Ti": [2.59, 2.85, 2.98]}, "next_atom_beyond_those_A": 3.3, "Voronoi_volume_A3": 14.3, "Bader_charge_e": -0.7, "moment_muB": 0.0}, "top_over_its_two_ends_eV": {"r²SCAN": [0.29, 0.62]}, "top_over_the_lowest_form_eV": {"r²SCAN": 1.21}}], "lowest_route_along_[-111]": {"highest_hop": 4, "migration_barrier_eV": {"r²SCAN": 1.21, "PBEsol": 1.25, "RPBE": 1.07}}, "lowest_route_along_[1-12]": {"highest_hop": 4, "migration_barrier_eV": {"r²SCAN": 1.21, "PBEsol": 1.25, "RPBE": 1.07}}}], "result": {"in the perfect crystal": {"carried_in_r²SCAN_by": "V in place of Mo, with one Mo vacancy", "activation_energy_eV": {"r²SCAN": 4.58, "PBEsol": 4.4, "RPBE": 4.09}}, "along [-111]": {"carried_in_r²SCAN_by": "V in place of Mo, with one Mo vacancy", "activation_energy_eV": {"r²SCAN": 4.59, "PBEsol": 4.47, "RPBE": 4.15}}, "along [1-12]": {"carried_in_r²SCAN_by": "V in place of Mo, with one Mo vacancy", "activation_energy_eV": {"r²SCAN": 4.59, "PBEsol": 4.47, "RPBE": 4.15}}, "segregation_energy_eV_negative_if_bound": {"r²SCAN": 0.07, "PBEsol": 0.06, "RPBE": 0.07}, "easiest_top_over_the_lowest_state_in_the_perfect_crystal_eV": {"r²SCAN": 4.67, "PBEsol": 4.54, "RPBE": 4.21}, "easiest_direction_less_the_perfect_crystal_eV": {"r²SCAN": 0.01, "PBEsol": 0.07, "RPBE": 0.05}, "agreement": "In PBEsol the activation energy is higher along the interface. In r²SCAN and RPBE the difference is within 0.05 eV of zero. They span 0.06 eV, or 86% of the largest.", "with_the_segregation_energy_counted": {"about": "That difference plus the segregation energy is the change in the activation energy of the flux of V, while it's dilute and in equilibrium with the perfect crystal. A strongly bound one soon fills its sites, and then gains less.", "easiest_direction_less_the_perfect_crystal_eV": {"r²SCAN": 0.08, "PBEsol": 0.14, "RPBE": 0.12}, "agreement": "The methods agree on the sign. In r²SCAN, PBEsol and RPBE that flux has a higher activation energy along the interface. They span 0.06 eV, or 43% of the largest."}, "log10_rates": {"about": "The common logarithm of (kT/h) exp(−E/kT), per second, with that activation energy as E. The prefactor is assumed, and entropies and correlation are left out, so it may be off by a few powers of ten.", "at_100_C": {"easiest direction": {"r²SCAN": -49.1, "PBEsol": -47.5, "RPBE": -43.2, "spread": 5.9}, "perfect crystal": {"r²SCAN": -49.0, "PBEsol": -46.5, "RPBE": -42.3, "spread": 6.7}}, "at_400_C": {"easiest direction": {"r²SCAN": -21.2, "PBEsol": -20.3, "RPBE": -17.9, "spread": 3.3}, "perfect crystal": {"r²SCAN": -21.1, "PBEsol": -19.8, "RPBE": -17.5, "spread": 3.6}}}}, "structures": {"of": "V in place of Mo, with one Mo vacancy, at the interface, relaxed in r²SCAN", "cell_A": [[7.2762, 2.5725, 0.0], [-1.819, 12.8626, 0.0], [1.4082, 1.3979, 23.1221]], "interface_at_z_A": 11.56, "symbols": "N N N N N N N N N N N N N Ti Ti Ti Ti Ti Ti Ti Ti Ti Ti Ti Ti Ti Mo Mo Mo Mo Mo Mo Mo Mo Mo Mo Mo Mo Mo Mo Ti Ti Ti Ti Ti Ti Ti Ti Ti Ti Ti Ti Ti N N N N N N N N N N N N N Ti Ti Ti Ti Ti Ti Ti Ti Ti Ti Ti Ti Ti N N N N N N N N N N N N N Ti Ti Ti Ti Ti Ti Ti Ti Ti Ti Ti Ti Ti Mo Mo Mo Mo Mo Mo Mo Mo Mo Mo Mo Mo Mo Mo Mo Mo Mo Mo Mo Mo Mo Mo Mo Mo Mo Mo Mo Mo Mo Mo Mo Mo Mo Mo Mo Mo Mo Mo Mo Mo Mo Mo Mo Mo Mo Mo Mo Mo Mo Mo Mo Mo Mo Mo Mo Mo Mo Mo Mo Mo Mo Mo Mo Mo Mo Mo Mo Mo V", "lowest_form_A": [[0.02, 13.75, 18.85], [1.5, 11.16, 18.86], [6.19, 3.46, 18.85], [5.85, 13.73, 18.86], [7.36, 11.15, 18.87], [1.68, 6.02, 18.86], [2.94, 13.74, 18.85], [4.42, 11.15, 18.86], [5.99, 8.58, 18.86], [7.6, 6.03, 18.85], [3.03, 8.58, 18.87], [4.64, 6.02, 18.85], [3.26, 3.46, 18.85], [1.85, 2.61, 20.04], [1.47, 12.88, 20.05], [6.18, 5.19, 20.03], [5.85, 15.46, 20.05], [-0.0, 10.3, 20.05], [1.55, 7.74, 20.03], [4.77, 2.6, 20.05], [4.37, 12.88, 20.05], [5.86, 10.31, 20.04], [7.5, 7.76, 20.02], [2.92, 10.3, 20.05], [4.52, 7.74, 20.02], [3.21, 5.19, 20.02], [-0.44, 14.19, 22.39], [3.23, 3.9, 22.43], [2.43, 6.52, 22.39], [1.53, 9.12, 22.4], [0.56, 11.66, 22.37], [5.93, 3.9, 22.41], [5.13, 6.5, 22.4], [4.26, 9.12, 22.4], [3.32, 11.68, 22.38], [2.31, 14.2, 22.38], [7.82, 6.48, 22.42], [6.98, 9.1, 22.39], [6.07, 11.69, 22.39], [5.07, 14.22, 22.37], [4.4, 12.9, 12.77], [5.99, 10.31, 12.74], [1.4, 12.9, 12.72], [3.0, 10.31, 12.66], [4.66, 7.75, 12.73], [6.18, 5.18, 12.72], [0.04, 10.31, 12.74], [1.7, 7.74, 12.74], [3.27, 5.17, 12.72], [4.7, 2.59, 12.72], [0.34, 5.18, 12.72], [1.8, 2.6, 12.72], [5.79, 15.47, 12.73], [2.94, 12.03, 13.85], [4.51, 9.48, 13.89], [0.01, 12.03, 13.93], [1.58, 9.47, 13.9], [3.18, 6.91, 13.9], [4.7, 4.32, 13.92], [5.9, 12.03, 13.93], [0.22, 6.9, 13.9], [1.77, 4.33, 13.91], [3.25, 1.74, 13.92], [6.11, 6.91, 13.91], [7.61, 4.32, 13.93], [4.36, 14.6, 13.94], [2.91, 13.74, 15.12], [4.44, 11.18, 15.11], [-0.02, 13.75, 15.13], [1.53, 11.18, 15.1], [3.09, 8.62, 15.12], [4.63, 6.05, 15.12], [5.85, 13.74, 15.14], [0.13, 8.61, 15.13], [1.7, 6.05, 15.13], [3.22, 3.46, 15.12], [6.03, 8.62, 15.12], [7.57, 6.04, 15.12], [6.15, 3.46, 15.13], [1.48, 12.88, 16.39], [3.01, 10.32, 16.38], [5.83, 15.46, 16.39], [0.07, 10.31, 16.39], [1.63, 7.74, 16.38], [3.2, 5.17, 16.38], [4.41, 12.88, 16.39], [5.95, 10.32, 16.38], [7.52, 7.75, 16.38], [1.79, 2.6, 16.38], [4.58, 7.75, 16.38], [6.13, 5.17, 16.38], [4.72, 2.6, 16.39], [1.47, 14.6, 17.65], [2.98, 12.02, 17.64], [7.63, 4.32, 17.65], [0.05, 12.02, 17.65], [1.56, 9.44, 17.64], [3.12, 6.88, 17.64], [4.4, 14.6, 17.65], [5.9, 12.01, 17.65], [7.45, 9.44, 17.64], [1.75, 4.31, 17.64], [4.5, 9.44, 17.64], [6.07, 6.88, 17.64], [4.69, 4.32, 17.65], [4.6, 14.11, 1.48], [0.96, 1.24, 1.5], [0.06, 3.82, 1.53], [6.45, 8.96, 1.5], [5.52, 11.54, 1.47], [1.87, 14.1, 1.49], [2.78, 3.82, 1.53], [1.9, 6.39, 1.52], [0.98, 8.97, 1.48], [0.06, 11.54, 1.47], [5.5, 3.81, 1.51], [4.61, 6.39, 1.53], [3.71, 8.97, 1.49], [2.79, 11.54, 1.47], [3.7, 12.82, 3.72], [5.52, 15.39, 3.72], [6.43, 5.1, 3.74], [5.52, 7.68, 3.73], [4.61, 10.24, 3.72], [0.97, 12.82, 3.72], [1.88, 2.53, 3.74], [0.97, 5.1, 3.74], [0.06, 7.67, 3.72], [-0.85, 10.25, 3.72], [4.61, 2.52, 3.74], [3.7, 5.1, 3.74], [2.78, 7.68, 3.73], [1.88, 10.25, 3.72], [2.79, 11.53, 5.95], [4.61, 14.09, 5.98], [5.52, 3.81, 5.98], [4.6, 6.39, 5.98], [3.7, 8.95, 5.96], [0.06, 11.53, 5.96], [0.98, 1.23, 5.99], [0.06, 3.81, 5.97], [6.43, 8.96, 5.96], [5.52, 11.53, 5.94], [1.89, 14.1, 5.97], [2.79, 3.81, 5.98], [1.89, 6.39, 5.98], [0.98, 8.96, 5.96], [1.9, 10.22, 8.17], [3.74, 12.81, 8.18], [4.63, 2.52, 8.22], [3.69, 5.1, 8.2], [-0.82, 10.24, 8.17], [5.55, 15.39, 8.21], [6.43, 5.1, 8.21], [5.48, 7.67, 8.18], [4.58, 10.25, 8.16], [1.04, 12.8, 8.21], [1.89, 2.52, 8.21], [0.96, 5.1, 8.2], [0.05, 7.66, 8.15], [5.49, 11.57, 10.36], [1.99, 14.1, 10.38], [2.78, 3.79, 10.41], [1.79, 6.35, 10.37], [8.19, 11.51, 10.37], [4.73, 14.12, 10.4], [5.54, 3.82, 10.42], [4.52, 6.37, 10.38], [3.61, 8.91, 10.36], [0.23, 11.57, 10.37], [1.04, 1.24, 10.41], [7.28, 6.36, 10.4], [6.34, 8.93, 10.37], [2.76, 7.67, 8.16]], "top_of_the_easiest_route_A": [[0.02, 13.75, 18.85], [1.5, 11.16, 18.86], [6.19, 3.46, 18.85], [5.85, 13.73, 18.86], [7.36, 11.15, 18.87], [1.68, 6.02, 18.86], [2.94, 13.74, 18.85], [4.42, 11.15, 18.86], [5.99, 8.58, 18.86], [7.6, 6.03, 18.85], [3.03, 8.58, 18.87], [4.64, 6.02, 18.85], [3.26, 3.46, 18.85], [1.85, 2.61, 20.04], [1.47, 12.88, 20.05], [6.18, 5.19, 20.03], [5.85, 15.46, 20.05], [-0.0, 10.3, 20.05], [1.55, 7.74, 20.03], [4.77, 2.6, 20.05], [4.37, 12.88, 20.05], [5.86, 10.31, 20.04], [7.5, 7.76, 20.02], [2.92, 10.3, 20.05], [4.52, 7.74, 20.02], [3.21, 5.19, 20.02], [-0.44, 14.19, 22.39], [3.23, 3.9, 22.43], [2.43, 6.52, 22.39], [1.53, 9.12, 22.4], [0.56, 11.66, 22.37], [5.93, 3.9, 22.41], [5.13, 6.5, 22.4], [4.26, 9.12, 22.4], [3.32, 11.68, 22.38], [2.31, 14.2, 22.38], [7.82, 6.48, 22.42], [6.98, 9.1, 22.39], [6.07, 11.69, 22.39], [5.07, 14.22, 22.37], [4.36, 12.87, 12.74], [6.0, 10.31, 12.76], [1.42, 12.87, 12.71], [3.01, 10.31, 12.74], [4.66, 7.76, 12.73], [6.18, 5.18, 12.71], [0.04, 10.29, 12.75], [1.71, 7.73, 12.74], [3.27, 5.18, 12.71], [4.7, 2.59, 12.72], [0.34, 5.18, 12.73], [1.81, 2.6, 12.72], [5.79, 15.45, 12.71], [2.94, 12.02, 13.92], [4.53, 9.47, 13.92], [0.01, 12.02, 13.92], [1.57, 9.46, 13.92], [3.18, 6.9, 13.9], [4.69, 4.32, 13.91], [5.89, 12.03, 13.93], [0.22, 6.9, 13.91], [1.77, 4.33, 13.91], [3.26, 1.74, 13.92], [6.12, 6.9, 13.9], [7.61, 4.32, 13.92], [4.36, 14.6, 13.92], [2.91, 13.74, 15.12], [4.46, 11.17, 15.13], [-0.02, 13.74, 15.11], [1.51, 11.17, 15.12], [3.08, 8.61, 15.13], [4.64, 6.04, 15.12], [5.85, 13.74, 15.12], [0.14, 8.6, 15.14], [1.7, 6.04, 15.13], [3.22, 3.46, 15.12], [6.03, 8.61, 15.13], [7.57, 6.04, 15.12], [6.15, 3.46, 15.12], [1.48, 12.88, 16.39], [3.01, 10.31, 16.39], [5.83, 15.46, 16.38], [0.07, 10.31, 16.39], [1.63, 7.74, 16.39], [3.2, 5.17, 16.38], [4.41, 12.88, 16.39], [5.95, 10.31, 16.39], [7.53, 7.74, 16.38], [1.79, 2.6, 16.38], [4.58, 7.74, 16.38], [6.14, 5.17, 16.38], [4.72, 2.6, 16.38], [1.47, 14.6, 17.65], [2.97, 12.02, 17.65], [7.63, 4.32, 17.65], [0.05, 12.02, 17.65], [1.56, 9.44, 17.65], [3.12, 6.87, 17.64], [4.4, 14.6, 17.65], [5.9, 12.01, 17.65], [7.45, 9.44, 17.64], [1.75, 4.31, 17.64], [4.5, 9.44, 17.64], [6.07, 6.88, 17.64], [4.69, 4.31, 17.65], [4.6, 14.12, 1.48], [0.96, 1.25, 1.5], [0.06, 3.82, 1.53], [6.45, 8.97, 1.5], [5.52, 11.55, 1.47], [1.87, 14.11, 1.5], [2.78, 3.82, 1.53], [1.9, 6.4, 1.52], [0.98, 8.98, 1.48], [0.05, 11.55, 1.47], [5.5, 3.82, 1.51], [4.62, 6.39, 1.52], [3.72, 8.97, 1.49], [2.79, 11.55, 1.47], [3.69, 12.82, 3.72], [5.52, 15.39, 3.73], [6.43, 5.12, 3.74], [5.53, 7.68, 3.73], [4.61, 10.26, 3.71], [0.97, 12.83, 3.72], [1.88, 2.54, 3.74], [0.98, 5.12, 3.75], [0.06, 7.69, 3.71], [-0.85, 10.26, 3.7], [4.61, 2.54, 3.74], [3.7, 5.11, 3.74], [2.79, 7.68, 3.71], [1.88, 10.26, 3.7], [2.79, 11.51, 5.97], [4.62, 14.12, 5.96], [5.52, 3.83, 5.97], [4.59, 6.41, 5.98], [3.71, 8.98, 5.91], [0.09, 11.53, 5.97], [0.98, 1.25, 5.96], [0.06, 3.83, 5.98], [6.44, 8.97, 5.94], [5.52, 11.56, 5.92], [1.89, 14.11, 5.97], [2.79, 3.84, 5.98], [1.89, 6.44, 6.0], [0.96, 8.96, 5.9], [3.72, 12.8, 8.16], [4.63, 2.56, 8.19], [3.69, 5.1, 8.19], [-0.78, 10.24, 8.14], [5.54, 15.39, 8.18], [6.43, 5.12, 8.2], [5.44, 7.7, 8.18], [4.66, 10.26, 8.12], [1.0, 12.84, 8.17], [1.89, 2.52, 8.2], [0.96, 5.14, 8.18], [0.0, 7.69, 8.14], [0.9, 8.99, 10.42], [2.83, 11.53, 10.3], [1.97, 14.13, 10.38], [2.77, 3.83, 10.39], [1.82, 6.41, 10.33], [5.48, 11.55, 10.39], [4.7, 14.14, 10.37], [5.54, 3.83, 10.4], [4.52, 6.38, 10.36], [3.65, 8.93, 10.41], [0.16, 11.56, 10.32], [1.03, 1.27, 10.4], [7.3, 6.39, 10.39], [6.39, 8.93, 10.4], [2.3, 9.06, 8.19]]}, "run_times": ["search for forms and paths on the learned potential PET-MAD, 28 runs (127 to 176 atoms): 2 to 2,401 s each on 8 vCPUs (AMD EPYC, AMD EPYC 9755, Intel Xeon).", "search for forms and paths on the learned potential PET-MAD, 2 runs (174 to 176 atoms): 3,246 to 15,175 s each on 16 vCPUs (AMD EPYC 9755).", "force constants on the learned potential PET-MAD, from which DFT's optimiser starts, 45 runs (174 to 176 atoms): 47 to 321 s each on 8 vCPUs (AMD EPYC 9755).", "r²SCAN relaxations of forms, paths and saddles in the DFT code, 50 runs (174 to 176 atoms): 20 to 392 s each on one H100.", "r²SCAN single point, with a search for lower electronic states, in the DFT code, 28 runs (127 to 176 atoms): 26 to 76 s each on one H100.", "PBEsol stresses of the perfect crystal, for its lattice, in the DFT code (1 atoms): 5 s on 16 vCPUs (AMD EPYC).", "PBEsol single point, with a search for lower electronic states, in the DFT code, 13 runs (127 to 176 atoms): 26 to 63 s each on one H100.", "RPBE stresses of the perfect crystal, for its lattice, in the DFT code (1 atoms): 4 s on 16 vCPUs (AMD EPYC).", "RPBE single point, with a search for lower electronic states, in the DFT code, 13 runs (127 to 176 atoms): 20 to 38 s each on one H100.", "r²SCAN single point, with a search for lower electronic states, in the DFT code (175 atoms): 56 s on one H200.", "PBEsol single point, with a search for lower electronic states, in the DFT code (175 atoms): 27 s on one H200.", "RPBE single point, with a search for lower electronic states, in the DFT code (175 atoms): 27 s on one H200.", "r²SCAN relaxations of forms, paths and saddles in the DFT code, 9 runs (127 to 128 atoms): 679 to 3,929 s each on 16 vCPUs (AMD EPYC 9755, Intel Xeon 6975P-C).", "r²SCAN single point, with a search for lower electronic states, in the DFT code (128 atoms): 387 s on 16 vCPUs (AMD EPYC).", "PBEsol single point, with a search for lower electronic states, in the DFT code (128 atoms): 217 s on 16 vCPUs (AMD EPYC).", "RPBE single point, with a search for lower electronic states, in the DFT code (128 atoms): 160 s on 16 vCPUs (AMD EPYC)."]}